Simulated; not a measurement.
{"molecule": "GeMe2(NMe2)", "what": "The cross section and rate for the ionisation of (dimethylamido)dimethylgermanium by electrons, with its polarisability, in the gas", "formula": "C4H12GeN", "ligands": {"Me": "methyl", "NMe2": "dimethylamido"}, "about": "Each species is calculated as one molecule in vacuum, in its lowest form found. Molecules are chosen to fill series, and some have never been made.", "series": ["The ions of MMe2(NMe2), in the gas", "The ions of Ge(NMe2)X2, in the gas", "The ions of GeMe2X, in the gas", "The ions of GeMeₙ(NMe2), in the gas", "The ions of GeMe₃₋ₙ(NMe2)ₙ, in the gas"], "method": {"structure": "The lowest form found of the neutral, a doublet, from starts that the learned potential OrbMol-v2 proposed. It was relaxed in ωB97X-D3(BJ), in PySCF.", "cross_section": "The binary-encounter-Bethe (BEB) model of Kim and Rudd (Phys. Rev. A 50, 3954), a formula with no fitted constant, on the binding and kinetic energies of Hartree–Fock orbitals from PySCF 2.15.1. Those are in def2-TZVP. The level with the largest share (96%) of the orbital that ωB97X-D3(BJ)'s ion lacks is moved to ωB97M-V's vertical ionisation energy, as is any that lies above that, and the others keep Hartree–Fock's energies, which are often too deep. The rates depend strongly on those levels, so they're rougher than the peak. It's the total over all the ions that a collision gives, but leaves out excitation followed by autoionisation. Orbitals of like energies are listed together. Atoms beyond Ne have that basis uncontracted, and SBKJC core potentials, after Huo and Kim (Chem. Phys. Lett. 319, 576). Ionisation from those cores is left out.", "on_G₀W₀'s_levels": "The same sum, on ωB97X-D3(BJ)'s orbitals in that basis, with their binding energies from PySCF's G₀W₀ (density-fitted, by analytic continuation), and with no level moved. Each estimates a band of the photoelectron spectrum, without spin–orbit coupling, though beyond about 20 eV a real band often breaks up into satellites. Levels that DFT puts deeper than 40 eV only keep DFT's energies, and are marked so. A level's make-up is Löwdin's, in the free atoms' orbitals. Each spin has levels of its own, which only roughly stand for the ion's multiplets.", "dipole_and_polarisability": "ωB97M-V without its VV10 term, in PySCF, with all electrons in x2c-TZVPPall and diffuse functions. The polarisability is the electronic part alone, from the dipole in small static fields."}, "checks_against_measurements": ["On 13 measured peak cross sections of main-group molecules (etchants, CO2 and halides of Si, Ga, Ge and Sn), BEB on Hartree–Fock's levels is off by a mean of 1.54 Å² (20.6%), and it misses the limits that were set beforehand (20% in values, 50% in their differences, and 85% of those with the right sign). Its mean signed error is -9.8%, and its largest is 3.71 Å². Its differences between related molecules are 38% off, and 10 of the 11 that are clearly not zero have the right sign. On those 13, BEB on G₀W₀'s levels is off by 22.7%, and misses the limits too. On 7 more (alcohols, oxides of nitrogen and C2H2), which are too few to judge, the two are off by 12.5% and 20.6%, or 16.1% and 19.5% with a rough value for SiMe4.", "The rates, and the cross sections away from the peak, aren't checked.", "On 240 measured photoelectron bands up to 20 eV, of 50 small closed-shell molecules with no metal (matched in order), G₀W₀ is off by a mean of 0.24 eV (1.6%) and at most 1.0 eV, which passes the limit of 3% that was set beforehand. On 58 measured first bands of closed shells, many with heavy atoms, G₀W₀ is off by a mean of 0.15 eV (1.3%) and at most 0.5 eV, which passes the limit of 3% that was set beforehand. Radicals' aren't checked.", "On 16 measured polarisabilities (of hydrides, halides, three metallocenes and OsO4), ωB97M-V is off by a mean of 0.31 Å³ (3.6%), which passes the limit of 6% that was set beforehand, as do its trends. It had no case like this one, so this counts as unchecked."], "vertical_ionisation_energy_eV": {"ωB97M-V": 6.68, "PBE0-D3(BJ)": 6.61, "r²SCAN-D4": 6.56, "B2GP-PLYP-D3(BJ)": 6.53, "CCSD(T)": 6.55}, "Hartree–Fock_orbitals_[binding_eV,kinetic_eV,electrons]": [[7.7, 26.1, 1, "moved to the ionisation energy"], [9.2, 37.6, 1], [10.4, 34.5, 1], [11.0, 26.5, 1], [11.5, 27.3, 1], [11.9, 35.5, 1], [12.2, 36.1, 1], [13.7, 33.0, 2], [14.6, 26.7, 5], [14.8, 26.4, 3], [15.1, 24.4, 2], [15.7, 22.3, 1], [16.1, 22.1, 1], [16.2, 33.1, 2], [16.7, 26.1, 2], [18.0, 26.6, 1], [18.5, 25.5, 1], [22.7, 37.0, 2], [24.9, 33.6, 2], [25.7, 29.7, 2], [25.7, 36.2, 2], [32.1, 45.9, 2], [305.5, 436.0, 8], [422.6, 601.9, 2]], "BEB_cross_section_Å²": {"8 eV": 0.265, "10 eV": 0.706, "12 eV": 1.35, "15 eV": 2.76, "20 eV": 6.58, "30 eV": 12.1, "50 eV": 16.5, "70 eV": 17.3, "100 eV": 16.7, "200 eV": 13.0, "500 eV": 7.52, "1000 eV": 4.53}, "its_peak": {"eV": 71, "Å²": 17.3}, "BEB_rate_coefficient_for_Maxwellian_electrons_m³_per_s": {"kT = 2 eV": {"value": 9.2e-16, "with_the_methods'_highest_and_lowest_ionisation_energies": [9.2e-16, 9.9e-16]}, "kT = 3 eV": {"value": 5e-15, "with_the_methods'_highest_and_lowest_ionisation_energies": [5e-15, 5.2e-15]}, "kT = 5 eV": {"value": 2.6e-14, "with_the_methods'_highest_and_lowest_ionisation_energies": [2.6e-14, 2.7e-14]}, "kT = 10 eV": {"value": 1.2e-13, "with_the_methods'_highest_and_lowest_ionisation_energies": [1.2e-13, 1.3e-13]}}, "on_G₀W₀'s_levels": {"G₀W₀_levels_[binding_eV,kinetic_eV,electrons,make-up]": [[6.9, 27.7, 1, "41% Ge 4p, 24% N 2p"], [8.4, 37.4, 1, "61% N 2p"], [9.3, 34.9, 1, "49% N 2p"], [10.4, 27.5, 1, "67% C 2p, 21% Ge 4p"], [10.7, 28.0, 1, "68% C 2p, 20% Ge 4p"], [11.2, 36.8, 1, "34% C 2p, 34% N 2p"], [11.4, 37.1, 1, "34% N 2p, 33% C 2p"], [13.0, 33.2, 2, "54% C 2p, 36% H 1s"], [13.9, 27.2, 8, "58% C 2p, 37% H 1s"], [14.2, 24.6, 2, "58% C 2p, 36% H 1s"], [14.8, 22.5, 2, "56% C 2p, 24% H 1s"], [15.1, 34.3, 2, "48% C 2p, 28% N 2p"], [15.4, 26.2, 2, "52% C 2p, 25% H 1s"], [16.7, 26.9, 2, "37% C 2p, 24% N 2p"], [20.2, 37.8, 2, "30% H 1s, 24% C 2s"], [21.9, 34.5, 2, "52% C 2s, 38% H 1s"], [22.5, 29.8, 2, "48% C 2s, 34% H 1s"], [22.8, 37.4, 2, "47% C 2s, 31% H 1s"], [27.4, 46.6, 2, "44% N 2s, 24% C 2s"], [279.6, 435.5, 8, "99% C 1s", "DFT's"], [391.7, 601.4, 2, "100% N 1s", "DFT's"]], "BEB_cross_section_Å²": {"8 eV": 0.192, "10 eV": 0.732, "12 eV": 1.59, "15 eV": 3.48, "20 eV": 7.92, "30 eV": 14.1, "50 eV": 18.6, "70 eV": 19.3, "100 eV": 18.5, "200 eV": 14.3, "500 eV": 8.2, "1000 eV": 4.92}, "its_peak": {"eV": 68, "Å²": 19.3}, "BEB_rate_coefficient_for_Maxwellian_electrons_m³_per_s": {"kT = 2 eV": 9.8e-16, "kT = 3 eV": 5.7e-15, "kT = 5 eV": 3.1e-14, "kT = 10 eV": 1.5e-13}, "agreement": "Its first level, at 6.91 eV, is 4% above ωB97M-V's vertical ionisation energy. Its peak is 12% above that on Hartree–Fock's levels, and its rate at kT = 3 eV is 15% above theirs."}, "in_ωB97M-V": {"dipole_moment_D": 0.39, "mean_polarisability_Å³": 15.1}, "atoms_in_ωB97X-D3(BJ)_Å": "Ge 0.000 0.000 0.000; C 1.308 -0.929 1.140; H 1.881 -0.184 1.714; H 0.777 -1.587 1.846; H 2.018 -1.530 0.554; C -1.102 1.182 1.124; H -0.444 1.852 1.698; H -1.690 0.573 1.829; H -1.787 1.802 0.529; C -2.399 -0.917 -1.255; N -1.139 -1.305 -0.651; C -0.584 -2.506 -1.243; H -2.794 -0.009 -0.775; H -3.149 -1.718 -1.123; H -2.312 -0.720 -2.343; H -1.281 -3.355 -1.111; H 0.364 -2.776 -0.755; H -0.393 -2.402 -2.331", "run_times": ["ωB97X-D3(BJ) relaxations of a neutral species, with its vibrations, and its single points in four functionals and with spin–orbit coupling, and its ions at that structure, its Hartree–Fock orbitals and its dipole in small fields, in PySCF (18 atoms): 942 s on 8 vCPUs (AMD EPYC).", "ωB97X-D3(BJ) single points of a neutral and its cation, with the neutral's Hartree–Fock orbitals and G0W0 levels, in PySCF (18 atoms): 208 s on 4 vCPUs (Intel Xeon)."]}